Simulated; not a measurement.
{"formula": "LaSc2Ir9", "space_group": "R-3m", "property": "Bader charges", "method": {"name": "r²SCAN, with Bader's analysis of the density", "program": "our DFT code", "known_error": "In our tests on over 100 crystals, our DFT code's and VASP's mean charges of an element differed by 0.01 e in the median, and by about 0.3 e at most, in perchlorates, where our DFT code's match a calculation with all the electrons."}, "notes": ["Sites are numbered by element in the order of the structure's list, and are given only where an element's atoms differ by 0.05 e or more.", "A Bader charge is not an oxidation state: in a salt it's usually smaller, and in an alloy it also counts how the atoms share the space.", "Our own script averages the atoms' charges, and gives any maximum of the density on a bond between two like atoms of a non-metal or metalloid to those atoms.", "Electrons between the atoms, as in an electride, count as an atom's unless the density has a maximum there.", "The values leave out spin–orbit coupling."], "structure": {"cell": {"a": 5.262, "c": 25.744}, "sites": [["La", "3a", 0, 0, 0], ["Sc", "6c", 0, 0, 0.1401], ["Ir", "3b", 0, 0, 0.5], ["Ir", "6c", 0, 0, 0.3343], ["Ir", "18h", 0.1648, 0.8352, 0.2485]], "relaxed_in": "r²SCAN", "starting_structure": "a calculated one from the Alexandria database"}, "values": {"mean_charges_e": {"La": 1.61, "Sc": 1.72, "Ir": -0.56}, "charges_of_unlike_sites_e": {"Ir1": -0.72, "Ir2": -0.33, "Ir3": -0.61}, "mean_basin_volumes_Å3": {"La": 18.5, "Sc": 10.8, "Ir": 18.4}}, "ground_state": {"method": "r²SCAN", "program": "our DFT code", "energy_above_hull_meV_per_atom": 66, "magnetic_order": "none"}, "run_times": {"this_property": ["Our DFT code, r²SCAN single point with Bader charges (12 atoms, 500 k-points): 25 s on 4 vCPUs (AMD EPYC)."]}}